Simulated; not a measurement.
{"formula": "LiB3O5", "space_group": "Pna2_1", "property": "the gap in a hybrid that is tuned to an exact condition in this crystal", "method": {"name": "an optimally tuned hybrid, starting from the crystal as relaxed in r²SCAN", "program": "Our DFT code; Quantum ESPRESSO 7.5 and the patched development version 8.0dev_s227 for the tuning; Wannier90 4.0.3", "run_in": "an optimally tuned hybrid", "in_general": "It is a PBE-based variant of Wing et al.'s hybrid (arXiv:2012.03278). Exact exchange has a share 1/ε∞ at long range. At short range it is tuned until removing an electron from a valence Wannier function costs its level's depth. Elements beyond Ni bring spin–orbit coupling. On 16 simple solids' measured cells, ours missed measured gaps by 0.13 eV on average, 0.4 at worst, allowing for omitted zero-point motion. Quantum ESPRESSO gives the energies, Wannier90 the function, pydefect the images' term and our DFT code the bands. Our own scripts find the share and the function's level and spread, and take spin–orbit coupling and off-mesh edges from a simpler hybrid.", "caveats": ["With r²SCAN's permittivity in place of a hybrid's, this version's gaps lay 0.1 eV under the published method's on average in 16 solids, and 0.3 eV under at most."]}, "notes": ["The crystal as relaxed in r²SCAN was calculated, with no atom moved, in a hybrid based on PBE whose share of exact exchange changes smoothly with the distance between electrons, from one value to another, and is half-way at 1.3 Å. That distance, set by a range parameter of 0.2 per bohr, is held fixed. Quantum ESPRESSO and Wannier90 tuned the share, and our DFT code gave the bands.", "The share at short range was tuned on a Wannier function of the topmost isolated valence bands (15 per formula unit), the one whose mean level was highest in a first trial. Its centre is at O, and its spread is 0.83 Å².", "This is the gap of a rigid lattice. Zero-point motion narrows MgO's by 0.5 eV and LiF's by 1.2 (Miglio et al., arXiv:2011.12765; Engel et al., arXiv:2205.04265)."], "structure": {"cell": {"a": 8.384, "b": 7.346, "c": 5.188}, "sites": [["Li", "4a", 0.0826, 0.0684, 0], ["B", "4a", 0.0093, 0.6647, 0.1367], ["B", "4a", 0.1576, 0.7486, 0.7589], ["B", "4a", 0.1949, 0.4422, 0.9405], ["O", "4a", 0.0589, 0.7986, 0.9628], ["O", "4a", 0.0853, 0.5032, 0.141], ["O", "4a", 0.1164, 0.2941, 0.7932], ["O", "4a", 0.1601, 0.8733, 0.5635], ["O", "4a", 0.2405, 0.5901, 0.7595]], "relaxed_in": "r²SCAN", "starting_structure": "a measured one from the Crystallography Open Database"}, "values": {"band_gap_by_the_optimally_tuned_hybrid_in_eV": 10.44, "excess_of_the_least_direct_gap_over_the_band_gap_by_the_optimally_tuned_hybrid_in_eV": 0, "tuned_share_of_exact_exchange_at_short_range_in_%": 36.7, "spread_of_the_Wannier_function_that_it's_tuned_on_in_Å²": 0.83}, "notes_on_the_results": {"notes": ["At long range the share is 39.0%, the inverse of the electronic permittivity, which by perturbation theory in r²SCAN is 2.56, the mean of the principal values 2.48, 2.58 and 2.62.", "In exact theory, taking an electron out of the highest filled level costs just that level's depth. A solid's bands are too spread out to show whether a hybrid obeys this, so it is asked of the function. In a cell of 72 atoms, with 0.94 eV added for the hole's periodic images, taking the electron out cost 0.03 eV more than the depth at a share of 36%, and 0.15 eV less than the depth at a share of 40%. A straight line through those gives the tuned share, 36.7%. An error of a tenth in the images' term would move that by 2.1 points.", "Band gap in the tuned hybrid, without spin–orbit coupling: 10.44 eV, direct, at Γ."]}, "run_times": {"this_calculation": ["Our DFT code, r²SCAN DFPT permittivity and Born charges with their ground state (36 atoms, 45 k-points): 25 s on one H100 GPU.", "pydefect, image-charge correction: 2 s on 4 vCPUs (AMD EPYC).", "Our DFT code, PBE-based global hybrid single point with band energies (36 atoms, 24 k-points, bands at 4 k-points): 3.0 min on 16 vCPUs (Intel Xeon).", "Our DFT code, range-separated hybrid single point (36 atoms, 24 k-points): 71 s on 16 vCPUs (AMD EPYC)."]}}